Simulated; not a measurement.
{"formula": "Th7Ru3", "space_group": "P6_3mc", "property": "Bader charges", "method": {"name": "r²SCAN, with Bader's analysis of the density", "program": "our DFT code", "known_error": "In our tests on over 100 crystals, our DFT code's and VASP's mean charges of an element differed by 0.01 e in the median, and by about 0.3 e at most, in perchlorates, where our DFT code's match a calculation with all the electrons."}, "notes": ["Sites are numbered by element in the order of the structure's list, and are given only where an element's atoms differ by 0.05 e or more.", "A Bader charge is not an oxidation state: in a salt it's usually smaller, and in an alloy it also counts how the atoms share the space.", "Our own script averages the atoms' charges, and gives any maximum of the density on a bond between two like atoms of a non-metal or metalloid to those atoms.", "Electrons between the atoms, as in an electride, count as an atom's unless the density has a maximum there.", "The values leave out spin–orbit coupling."], "caution": "The crystal's structure or ground state is in some doubt; see the notes after the results.", "structure": {"cell": {"a": 9.904, "c": 6.376}, "sites": [["Th", "2b", "1/3", "2/3", 0], ["Th", "6c", 0.1253, 0.8747, 0.2179], ["Th", "6c", 0.4595, 0.5405, 0.5134], ["Ru", "6c", 0.1856, 0.8144, 0.7556]], "relaxed_in": "r²SCAN", "starting_structure": "a calculated one from the Materials Project"}, "values": {"mean_charges_e": {"Th": 0.81, "Ru": -1.9}, "charges_of_unlike_sites_e": {"Th1": 0.82, "Th2": 0.93, "Th3": 0.7}, "mean_basin_volumes_Å3": {"Th": 27.7, "Ru": 25.6}}, "ground_state": {"method": "r²SCAN", "program": "our DFT code", "energy_above_hull_meV_per_atom": 0, "magnetic_order": "none"}, "notes_on_the_results": {"notes": ["The remaining notes are on the crystal's structure and ground state.", "Learned potentials relaxed some other structures of this formula and put them higher, and DFT didn't calculate them, so one may still be lower."]}, "run_times": {"this_property": ["Our DFT code, r²SCAN single point with Bader charges (20 atoms, 200 k-points): 34 s on 16 vCPUs (AMD EPYC)."]}}